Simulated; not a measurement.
{"formula": "TbPtSb", "space_group": "F-43m", "property": "point defect", "of": {"defect": "As on Sb's site"}, "method": {"name": "r²SCAN supercell at one k-point, searched from several starting structures in PBEsol, corrected for its size, and set against HSE06's band edges", "program": "VASP 6.6.1, with our DFT code for the band edges and the permittivity, and pydefect 0.10.1 for the correction"}, "notes": ["An electron that might trap itself beside it wasn't sought. Only the nearest neighbours are listed, so longer bonds may be left out.", "The remaining notes are on the crystal's structure and ground state.", "Tb is calculated as trivalent, with its 4f electrons held in the core, so their moment and levels are left out. Its PAW file is pslibrary's, regenerated with an added f projector that was set by agreement with VASP.", "The ground state's band edges weren't searched for again with spin–orbit coupling, so its gap with that may be too wide. The ground state's two gaps alone don't show whether spin–orbit coupling has inverted the bands.", "With spin–orbit coupling a gap in r²SCAN is usually too narrow, unless the bands are inverted, so it needn't be nearer the real one than the gap without.", "The ground state's values with spin–orbit coupling are our DFT code's without it, plus the changes that VASP finds in r²SCAN, since our DFT code can't add it with our PAW files that hold 4f electrons in the core."], "caution": "Some of these results are doubtful; see the notes after them.", "values": {"host_band_gap_eV": 0.81, "stable_charges": [0], "transition_levels": [], "formation_energy_with_fermi_level_at_valence_band_top_eV": {"0": 0.43}, "formation_energy_with_fermi_level_in_mid_gap_eV": 0.43, "growth_for_these_energies": {"favours_the_defect": "most", "chemical_potentials_from_elements_at_0_K_eV": {"As": -0.61, "Sb": -0.54}, "in_equilibrium_with": ["solid TbPtAs (structure by analogy)"]}}, "structure": {"cell": {"a": 6.59}, "sites": [["Tb", "4a", 0, 0, 0], ["Pt", "4c", 0.25, 0.25, 0.25], ["Sb", "4b", 0.5, 0.5, 0.5]], "relaxed_in": "r²SCAN", "starting_structure": "a calculated one from the Materials Project"}, "ground_state": {"method": "r²SCAN", "program": "our DFT code", "energy_above_hull_meV_per_atom": 0, "magnetic_order_without_4f_moments": "none"}, "notes_on_the_results": {"notes": ["Charges from +2 to −2 were calculated, in a supercell of 48 atoms whose images lie 11.4 Å apart. There, at one mean-value k-point, away from Γ, VASP relaxed 15 defect structures with PBEsol, and then, with r²SCAN, the best at each charge that the defect held. A relaxation stops, often at its first step in the second functional, once it is predicted to gain under 4 meV more in the first or 8 meV in the second, and that gain is counted. One that runs out of steps may have up to 50 meV left. The size correction (after Kumagai and Oba) uses a static permittivity of 19.3. Across a direct gap of only 0.47 eV that permittivity may be too large, and so the correction too small.", "Aligned by the mean electrostatic potential, HSE06's valence-band top lies 0.14 eV below r²SCAN's, and its conduction-band bottom 0.22 eV above r²SCAN's, whose gap is 0.45 eV with the supercell's settings. These values leave out spin–orbit coupling, which narrows the ground state's gap by 0.24 eV. The 4f electrons of Tb are held in the core, so any band edge, level or trapping that they would bring is left out. Unless it is said below, a deep level stays put while those edges move, so its depth changes by that edge's shift.", "The defect is neutral at every Fermi level, with no level in the gap.", "At a charge of 0, it has 4 Pt at 2.86 Å and 6 Tb at 3.25 Å, where Sb had 4 Pt at 2.85 Å and 6 Tb at 3.29 Å.", "The remaining notes are on the crystal's structure and ground state.", "Without spin–orbit coupling, a narrow gap in r²SCAN of a compound of Sb, Te, Hg or Tl can be too wide as well as too narrow."], "on_the_method": {"known_error": "This sort of defect wasn't checked systematically, but donors' levels deeper than 0.1 eV were 0.4 eV from measured ones on average, and anion vacancies' 0.6 eV; formation energies were 0.5 eV off for Schottky and Frenkel pairs, nearly all in halides, and a like calculation of neutral oxygen vacancies was 0.8 eV off."}}, "run_times": {"this_property": ["Our DFT code, r²SCAN single point (3 atoms, 5×5×5 k-mesh): 4 s on 4 vCPUs (Intel Xeon).", "Our DFT code, HSE06 single point (3 atoms, 6×6×6 k-mesh): 20 s on 16 vCPUs (Intel Xeon).", "Our DFT code, r²SCAN single point with band energies (3 atoms, 7×7×7 k-mesh, bands at 4 k-points): 6 s on 4 vCPUs (Intel Xeon).", "Our DFT code, r²SCAN DFPT Γ-point phonons, permittivity and Born charges with their ground state (3 atoms, 8×8×8 k-mesh, 10×10×10 non-uniform k-mesh for the field's response in a reduced basis): 2.0 min on 4 vCPUs (AMD EPYC).", "pydefect, finite-size charge corrections, 12 runs: 1 to 2 s each on 4 vCPUs (AMD EPYC), summing to 20 s.", "Its runs, timed or not, include those on the perfect crystal, and any on an element, but not those behind its hull of competing phases."]}}